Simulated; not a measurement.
{"formula": "Ca8Rh2Ir", "space_group": "Cm", "property": "orbital make-up of the electronic states", "method": {"name": "r²SCAN, with Löwdin's projections of the states", "program": "our DFT code", "known_error": "In our tests on 61 crystals, our DFT code and VASP agreed within 0.05 eV on a centre and 1 point on a share nine times in ten, but another choice of orbitals often changes a share by 10 to 60% of itself, and typically moves a centre by 0.1 eV, or by 0.3 for an early metal's d and 0.7 for a metal's p."}, "notes": ["Our DFT code projects the states on free atoms' orbitals, made orthogonal by Löwdin's method, and our own script averages over energy, so counts and shares are approximate.", "A shell's centre is the mean energy of the middle 80% of its filled states, over all its element's atoms, and its marks are the means around their 10% and 90% points. Its count includes its share of the bonds, so a formally empty shell has one too.", "Energies are from the Fermi level, and states are counted down to −12 eV. A shell may have gaps between its marks, so its centre is a mean and needn't be a level. Weight in a distant band can pull a mark far out, and the centre too.", "Densities of states are of both spins, and are converged to about 5%, except beside narrow peaks and in dips. Those at the Fermi level are averaged over about 0.1 eV, so beside a steep edge they take in its tail.", "The rest of the states lies in shells that aren't named, such as most elements' outer s, or in no orbital, as between the atoms. Most metals' empty p shells aren't projected on, so their neighbours' counts and shares take in part of that weight.", "The empty d shell of Ca is projected on for the shares, and not for the counts.", "The d shell of Ca is wide enough to take in part of the neighbours' states, so its weight at the Fermi level can be too high.", "These states are calculated without spin–orbit coupling, which would split Ir 5d."], "values": {"filled_shells": {"Rh 4d": {"electrons_per_atom": 9.1, "centre_eV": -1.73, "lower_mark_eV": -2.2, "upper_mark_eV": -1.4}, "Ir 5d": {"electrons_per_atom": 8.9, "centre_eV": -1.92, "lower_mark_eV": -2.3, "upper_mark_eV": -1.5}}, "states_at_the_fermi_level_per_eV_per_atom": 0.47, "mean_states_per_eV_per_atom_in_ranges_from_the_fermi_level": {"−1.5 to 0 eV": 0.57, "−0.3 to 0 eV": 0.42, "0 to 0.3 eV": 0.59, "0 to 1.5 eV": 0.72}, "shares_at_the_fermi_level_percent": {"Ca 3d": 50, "Rh 4d": 7, "Ir 5d": 4, "the rest": 38}, "states_at_the_fermi_level_per_eV_per_atom_of_its_element": {"Ca 3d": 0.33, "Rh 4d": 0.19, "Ir 5d": 0.21}}, "structure": {"cell": {"a": 8.493, "b": 12.829, "c": 6.273, "beta": 111.26}, "sites": [["Ca", "2a", 0, 0, 0], ["Ca", "2a", 0.2993, 0, 0.6072], ["Ca", "4b", 0.1321, 0.2977, 0.7762], ["Ca", "4b", 0.3558, 0.3683, 0.3748], ["Ca", "4b", 0.4374, 0.1361, 0.1691], ["Rh", "4b", 0.1654, 0.1855, 0.3249], ["Ir", "2a", 0.64, 0, 0.9929]], "relaxed_in": "r²SCAN", "starting_structure": "a calculated one from the Alexandria database"}, "ground_state": {"method": "r²SCAN", "program": "our DFT code", "energy_above_hull_meV_per_atom": 75, "magnetic_order": "none"}, "notes_on_the_results": {"notes": ["Within 1.5 eV of the Fermi level the density of states, per eV and atom and averaged over about 0.1 eV, is highest (3.02) at the lower end of that range. Within 1.5 eV of the Fermi level it is lowest (0.38) at −1.20 eV."]}, "run_times": {"this_property": ["Our DFT code, r²SCAN single point with density of states, 2 runs (11 atoms, 6×6×6 k-mesh, 1,100-point k-mesh for the density of states): 1.8 to 1.9 min each on 16 vCPUs (AMD EPYC).", "Of these, the runs added for the analysis of the shells (methods run: r²SCAN) used 31 vCPU-minutes.", "Of these, the runs added for the analysis of the Fermi level (methods run: r²SCAN) used 28 vCPU-minutes.", "A calculation may also rest on runs that weren't added for it."]}}